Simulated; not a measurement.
{"series": "added H (4 for each (1×1) cell), on bare (110) faces of the class: compound semiconductor", "what_changes": "the material, and with it the slab's cell and thickness", "about": "These values are gathered from the members' own records, and the series may have further members that aren't given here. A pair of members is compared in the methods that have both. The methods disagree on it if two put it in opposite orders, each by more than any stated margin, and it's otherwise too close to tell if one is within that margin. Signs are counted likewise. A percentage is null where the mean size is within the margin. Agreement between methods doesn't show that they're right.", "quantities": [{"quantity": "the mean energy of 1/2 H₂(g) → H(surface), in eV", "methods_and_checks": ["r²SCAN+rVV10, on the lowest structures that a search on learned potentials and DFT's relaxations found. A mean or a change counts from the starting surface. RPBE, rev-vdW-DF2 and HSE06 are single points on the r²SCAN+rVV10 structures and lattice, and of those only rev-vdW-DF2 has dispersion. The cell keeps the untreated lattice, so a modified layer can be strained. Energies have no zero-point, thermal or spin–orbit terms, and none is a barrier. Against measurements, r²SCAN+rVV10 overbound atoms on metals by a mean 12% of their bonds (28% for halogens), where RPBE erred by 5%, and its shifts of levels were off by 38%. Both missed our marks. No binding energy was checked on a semiconductor."], "members": [{"member": "bare GaAs(110), at 17.7 per nm²", "note": "Back bonds broken in the cell: 8. Added atoms that lie beneath a neighbour: 3. Atoms other than H, N, O, S and halogens that lie over 1.2 Å from the starting places that they best match: 2 As (up to 5.1 Å; 2 lifted by over 1.5 Å, and at most 3.3) and 2 Ga (up to 6.2 Å; 2 lifted by over 1.5 Å, and at most 3.1). New bonds among the surface's own atoms: 1 As–Ga.", "r²SCAN+rVV10": 0.11, "RPBE": 0.21, "rev-vdW-DF2": 0.16, "HSE06": 0.11}, {"member": "bare InP(110), at 16.3 per nm²", "note": "Back bonds broken in the cell: 12. Added atoms that lie beneath a neighbour: 0. Atoms other than H, N, O, S and halogens that lie over 1.2 Å from the starting places that they best match: 6 In (up to 2.5 Å) and 6 P (up to 2.6 Å). With so many moved, another matching of the atoms could give far fewer broken and new bonds. New bonds among the surface's own atoms: 6 In–In.", "r²SCAN+rVV10": 0.0, "RPBE": 0.08, "rev-vdW-DF2": 0.03, "HSE06": -0.01}], "agreement": {"margin": 0.03, "all methods": {"on_each_member's_sign": {"agree": 1, "disagree": 0, "too_close_to_tell": 1}, "on_each_pair's_order": {"agree": 1, "disagree": 0}}, "RPBE against r²SCAN+rVV10": {"on_each_member's_sign": {"agree": 1, "disagree": 0, "too_close_to_tell": 1}, "on_each_pair's_order": {"agree": 1, "disagree": 0}, "mean_difference": 0.09, "mean_absolute_difference_as_percent_of_the_mean_size": 163.6, "mean_absolute_difference_in_changes_between_members_as_percent_of_their_mean_size": 18.2}, "rev-vdW-DF2 against r²SCAN+rVV10": {"on_each_member's_sign": {"agree": 1, "disagree": 0, "too_close_to_tell": 1}, "on_each_pair's_order": {"agree": 1, "disagree": 0}, "mean_difference": 0.04, "mean_absolute_difference_as_percent_of_the_mean_size": 72.7, "mean_absolute_difference_in_changes_between_members_as_percent_of_their_mean_size": 18.2}, "HSE06 against r²SCAN+rVV10": {"on_each_member's_sign": {"agree": 1, "disagree": 0, "too_close_to_tell": 1}, "on_each_pair's_order": {"agree": 1, "disagree": 0}, "mean_difference": -0.005, "mean_absolute_difference_as_percent_of_the_mean_size": 9.1, "mean_absolute_difference_in_changes_between_members_as_percent_of_their_mean_size": 9.1}}}, {"quantity": "the rise of the vacuum level over the slab's inside, in eV", "methods_and_checks": ["r²SCAN+rVV10, on the lowest structures that a search on learned potentials and DFT's relaxations found. A mean or a change counts from the starting surface. RPBE, rev-vdW-DF2 and HSE06 are single points on the r²SCAN+rVV10 structures and lattice, and of those only rev-vdW-DF2 has dispersion. The cell keeps the untreated lattice, so a modified layer can be strained. Energies have no zero-point, thermal or spin–orbit terms, and none is a barrier. Against measurements, r²SCAN+rVV10 overbound atoms on metals by a mean 12% of their bonds (28% for halogens), where RPBE erred by 5%, and its shifts of levels were off by 38%. Both missed our marks. No binding energy was checked on a semiconductor. A rebuilt layer's shift of levels depends on the structure that its search ended in, which all the methods share. In 76 such layers a second search moved it by a mean 22% (0.24 eV) in r²SCAN+rVV10, and by up to 2 eV, with a change of sign. It moved 78 plain overlayers' shifts by a mean 4%, and seven of those by 0.05 to 0.5 eV."], "members": [{"member": "bare GaAs(110), at 17.7 per nm²", "r²SCAN+rVV10": -0.74, "RPBE": -0.6, "rev-vdW-DF2": -0.65, "HSE06": -0.69}, {"member": "bare InP(110), at 16.3 per nm²", "r²SCAN+rVV10": -1.21, "RPBE": -1.06, "rev-vdW-DF2": -1.08, "HSE06": -1.16}], "agreement": {"margin": 0.03, "all methods": {"on_each_member's_sign": {"agree": 2, "disagree": 0}, "on_each_pair's_order": {"agree": 1, "disagree": 0}}, "RPBE against r²SCAN+rVV10": {"on_each_member's_sign": {"agree": 2, "disagree": 0}, "on_each_pair's_order": {"agree": 1, "disagree": 0}, "mean_difference": 0.145, "mean_absolute_difference_as_percent_of_the_mean_size": 14.9, "mean_absolute_difference_in_changes_between_members_as_percent_of_their_mean_size": 2.1}, "rev-vdW-DF2 against r²SCAN+rVV10": {"on_each_member's_sign": {"agree": 2, "disagree": 0}, "on_each_pair's_order": {"agree": 1, "disagree": 0}, "mean_difference": 0.11, "mean_absolute_difference_as_percent_of_the_mean_size": 11.3, "mean_absolute_difference_in_changes_between_members_as_percent_of_their_mean_size": 8.5}, "HSE06 against r²SCAN+rVV10": {"on_each_member's_sign": {"agree": 2, "disagree": 0}, "on_each_pair's_order": {"agree": 1, "disagree": 0}, "mean_difference": 0.05, "mean_absolute_difference_as_percent_of_the_mean_size": 5.1, "mean_absolute_difference_in_changes_between_members_as_percent_of_their_mean_size": 0.0}}}]}